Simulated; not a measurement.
{"property": "core-level binding energies and their shifts (XPS)", "surface": "bare Rh(111)", "species": "HfCl4 (hafnium tetrachloride), adsorbed whole. Its Hf is bonded to 3 Rh of the surface; 3 of its Cl are each bonded to 1 Rh of the surface.", "structure_from": "r²SCAN+rVV10 in our DFT code relaxed it, after a search with a learned potential. It's the lowest structure found in which the adsorbate stays whole, and its reactions, which may lead lower, weren't searched for. In that functional it lies at -2.69 eV from the clean slab and the free adsorbate.", "series": ["Core levels after adsorption of compounds of Hf on bare Rh(111), changing the ligands", "Core levels after adsorption of the compounds MCl4 on bare Rh(111), changing the central atom M", "Core levels after adsorption of HfCl4 on the close-packed faces of bare metals, changing the metal"], "slab": "The slab was cut from the bulk crystal, with 4 atomic layers. The lowest 2 are held at the bulk's places. Here its cell has 64 Rh, Hf and 4 Cl in all, on 0.99 nm², which makes 1.01 of the added species per nm².", "definition": "A binding energy is the energy that takes one electron out of that atom's core shell, with the other electrons relaxed and the nuclei held, as in the main line of an X-ray photoelectron spectrum (XPS). It counts from the Fermi level. For a shift from a gas, the clean face's work function is added. A shift is this line less the other, so that a positive one is a higher binding energy. Its initial-state part is the change in the depth of the shell's Kohn–Sham level without a hole, and its final-state part is the rest, which is negative where the hole is better screened. Satellites, multiplets and vibrations are left out.", "method": "Plane-wave PAW DFT in VASP 6.6.1, in r²SCAN, RPBE and PBEsol, all on that one structure, with a cutoff of 450 eV, real-space projectors, Gaussian smearing of 0.15 eV, a Γ-centred 3×3 mesh, and the Coulomb kernel cut off across the vacuum. The PAW files are Rh, Hf_sv_GW and Cl_GW. Each energy is the difference of two self-consistent total energies, with and without the hole (ΔSCF). The hole is spherical and has no spin, and the rest of the core is frozen. The runs have no spin. The electron goes to the Fermi level. Our own classical correction, for a charge and its mirror image with the calculated dipole, takes out the repulsion of the hole's periodic images. Charges are Bader's, from critic2, and count the hole's own. They're only a rough guide to a shift, since a hole makes its atom's basin swell, and the border between two atoms of one element moves easily. So a species' gain of Bader electrons overstates what the hole draws from the slab, most of all where its atom is bonded to the surface. A bond here is a distance within about 0.4 Å of the sum of two covalent radii.", "scale": "The calculation gives only differences, so each functional is made to match one measured line of each element, which no shift depends on: Hf 4f7/2 at 14.2 eV from the Fermi level in hafnium (as given by the X-Ray Data Booklet); Cl 2p3/2 at 207.39 eV in HCl gas (as given by Beach, 1985); Rh 3d5/2 at 307.2 eV from the Fermi level in rhodium (as given by the X-Ray Data Booklet).", "known_errors": "Our lab check was on faces of metals, clean and with atoms or small molecules. r²SCAN missed 19 measured shifts of the substrate's own top atoms by 0.07 eV on average, or 20% of their mean size (RPBE by 0.06 eV and PBEsol by 0.06 eV), and by 0.1 at most, and had the right sign in 15 of the 15 of 0.2 eV or more. It missed 34 binding energies by 0.20 eV on average, or 0.05% (RPBE by 0.26 eV and PBEsol by 0.27 eV), and by 0.7 at most. In a change of those from one species or surface to another it missed by 0.29 eV, or 23% of the changes' mean size. That met our own marks. It had no case like this one, with such a species on this sort of substrate, so these values' errors may be larger. A transition metal's own line in a compound is less sure: r²SCAN missed 6 measured shifts of Ti, Cr, Fe and Co between gases by 0.45 eV on average, or 18% (HSE06 by 0.30 eV). The scale of Hf is set in a metallic crystal, and carries over to other materials less well. On such scales r²SCAN's binding energies of gases were off from measurements by -0.1 to +0.1 eV for Sn, -1.2 to -0.3 eV for Ti, -1.1 to -0.3 eV for Cr, +0.3 to +0.4 eV for Fe and +0.2 to +0.9 eV for Co (at most 0.3%), and no other element was tested. A distance between such a line and another element's has that error too, and shifts between like compounds should be surer. On the molecules by which we chose the PAW files, r²SCAN's shifts differed on average from those of all-electron PySCF, whose whole core relaxes, by 0.04 eV for Hf (2%; 3 molecules; 0.25 eV in the final-state part alone) and 0.09 eV for Cl (3%; 7 molecules; 0.03 eV in the final-state part alone). No all-electron calculation has tested the frozen core of Rh. In tests on Al, Cu or Ru, a line moved by 0.02 eV on average and 0.07 at most with the holes twice as far apart, at the same coverage (6 holes, in PBEsol); by 0.01 eV on average and 0.02 at most with a finer k-mesh (6 holes, in PBEsol); by 0.04 eV on average and 0.14 at most with a cutoff of 600 eV and exact projectors (6 holes, in r²SCAN). At the top of a tall species the holes' distance moved one by 0.11 eV. No thicker slab of a metal was tested. No shift of a surface species from a free molecule was checked against measurements, and such a one also has the error of the face's vacuum level. The lines are for this coverage, and include the field of the species in the other cells. In three PBEsol tests outside metals, a quarter of the coverage moved a line by 0.14 to 0.37 eV, or 14 to 27% of the species' change to the vacuum level. A line also depends on its structure: bonds 0.02 Å shorter moved one molecule's Hf 4f by 0.22 eV.", "substrate": {"about": "Its own lines are of a hole in a supercell of 64 atoms of the bulk crystal, at the slab's calculated lattice. The scales' crystals have lattices of their own, so even a pure metal's line can differ a little from the one that sets its scale.", "binding_energy_eV": {"Rh 3d5/2": {"r²SCAN": 307.22, "RPBE": 307.22, "PBEsol": 307.22}}, "clean_face's_work_function_eV": {"r²SCAN": 5.14, "RPBE": 4.97, "PBEsol": 5.29}, "work_function_with_the_species_in_r²SCAN_eV": 5.49}, "lines": [{"line": "Hf 4f7/2", "atom": "Hf1", "which_is": "Hf in HfCl4, bonded to 4 Cl, and to 3 Rh of the surface", "atoms_like_it_with_itself": 1, "bond_lengths_ang": {"Cl": [2.34, 2.51, 2.51, 2.51], "surface Rh": [2.47, 2.91, 3.21]}, "height_over_the_clean_face's_outermost_heavy_atom_ang": 2.3, "binding_energy_eV": {"r²SCAN": 15.63, "RPBE": 15.48, "PBEsol": null}, "why_null": {"PBEsol": "Its electrons didn't reach self-consistency."}, "shifts": [{"from": "free HfCl4's Hf bonded to 4 Cl", "eV": {"r²SCAN": -3.51, "RPBE": -3.46}, "initial-state_part_in_r²SCAN_eV": -0.67, "final-state_part_in_r²SCAN_eV": -2.84}], "in_r²SCAN": {"bader_charge_without_and_with_the_hole_e": [2.12, 1.9], "species'_gain_of_bader_electrons_with_the_hole": 1.02, "correction_for_the_hole's_images_already_included_eV": -0.01}}, {"line": "Cl 2p3/2", "atom": "Cl2", "which_is": "Cl in HfCl4, bonded to Hf, and to Rh of the surface", "atoms_like_it_with_itself": 3, "bond_lengths_ang": {"Hf": [2.51], "surface Rh": [2.41]}, "height_over_the_clean_face's_outermost_heavy_atom_ang": 2.5, "binding_energy_eV": {"r²SCAN": 198.36, "RPBE": 198.41, "PBEsol": null}, "why_null": {"PBEsol": "Its electrons didn't reach self-consistency."}, "shifts": [{"from": "free HfCl4's Cl bonded to Hf", "eV": {"r²SCAN": -2.63, "RPBE": -2.65}, "initial-state_part_in_r²SCAN_eV": 0.06, "final-state_part_in_r²SCAN_eV": -2.69}], "in_r²SCAN": {"bader_charge_without_and_with_the_hole_e": [-0.55, -0.02], "species'_gain_of_bader_electrons_with_the_hole": 0.59, "range_of_the_like_atoms'_initial-state_shifts_from_this_one_eV": [-0.03, 0.12], "correction_for_the_hole's_images_already_included_eV": -0.02}}, {"line": "Cl 2p3/2", "atom": "Cl3", "which_is": "Cl in HfCl4, bonded to Hf", "atoms_like_it_with_itself": 1, "bond_lengths_ang": {"Hf": [2.34]}, "height_over_the_clean_face's_outermost_heavy_atom_ang": 3.8, "binding_energy_eV": {"r²SCAN": 198.11, "RPBE": 198.17, "PBEsol": null}, "why_null": {"PBEsol": "Its electrons didn't reach self-consistency."}, "shifts": [{"from": "free HfCl4's Cl bonded to Hf", "eV": {"r²SCAN": -2.88, "RPBE": -2.88}, "initial-state_part_in_r²SCAN_eV": -0.91, "final-state_part_in_r²SCAN_eV": -1.97}], "in_r²SCAN": {"bader_charge_without_and_with_the_hole_e": [-0.62, 0.04], "species'_gain_of_bader_electrons_with_the_hole": 0.62, "correction_for_the_hole's_images_already_included_eV": -0.12}}, {"line": "Rh 3d5/2", "atom": "Rh4", "which_is": "surface Rh bonded to 9 Rh, and to Cl and Hf of the species", "atoms_like_it_with_itself": 2, "bond_lengths_ang": {"Rh": "2.66 to 2.80", "species Cl": [2.43], "species Hf": [2.91]}, "height_over_the_clean_face's_outermost_heavy_atom_ang": 0.1, "binding_energy_eV": {"r²SCAN": 306.95, "RPBE": 306.94, "PBEsol": null}, "why_null": {"PBEsol": "Its electrons didn't reach self-consistency."}, "shifts": [{"from": "the substrate's own line", "eV": {"r²SCAN": -0.27, "RPBE": -0.28}, "initial-state_part_in_r²SCAN_eV": -0.37, "final-state_part_in_r²SCAN_eV": 0.1}], "in_r²SCAN": {"bader_charge_without_and_with_the_hole_e": [-0.02, -0.12], "range_of_the_like_atoms'_initial-state_shifts_from_this_one_eV": [0.0, 0.06], "correction_for_the_hole's_images_already_included_eV": 0.0}}, {"line": "Rh 3d5/2", "atom": "Rh5", "which_is": "surface Rh bonded to 9 Rh, and to Hf of the species", "atoms_like_it_with_itself": 1, "bond_lengths_ang": {"Rh": "2.62 to 2.80", "species Hf": [2.47]}, "height_over_the_clean_face's_outermost_heavy_atom_ang": 0.0, "binding_energy_eV": {"r²SCAN": 307.02, "RPBE": 306.99, "PBEsol": null}, "why_null": {"PBEsol": "Its electrons didn't reach self-consistency."}, "shifts": [{"from": "the substrate's own line", "eV": {"r²SCAN": -0.2, "RPBE": -0.23}, "initial-state_part_in_r²SCAN_eV": -0.5, "final-state_part_in_r²SCAN_eV": 0.3}], "in_r²SCAN": {"bader_charge_without_and_with_the_hole_e": [-0.38, -0.44], "correction_for_the_hole's_images_already_included_eV": 0.0}}, {"line": "Rh 3d5/2", "atom": "Rh6", "which_is": "surface Rh bonded to 9 Rh, and to Cl of the species", "atoms_like_it_with_itself": 1, "bond_lengths_ang": {"Rh": "2.67 to 2.73", "species Cl": [2.41]}, "height_over_the_clean_face's_outermost_heavy_atom_ang": 0.1, "binding_energy_eV": {"r²SCAN": 307.01, "RPBE": 307.0, "PBEsol": null}, "why_null": {"PBEsol": "Its electrons didn't reach self-consistency."}, "shifts": [{"from": "the substrate's own line", "eV": {"r²SCAN": -0.21, "RPBE": -0.22}, "initial-state_part_in_r²SCAN_eV": -0.31, "final-state_part_in_r²SCAN_eV": 0.1}], "in_r²SCAN": {"bader_charge_without_and_with_the_hole_e": [0.07, -0.05], "correction_for_the_hole's_images_already_included_eV": 0.0}}], "agreement_of_the_functionals": {"shifts_whose_sign_they_agree_on": 6, "shifts_whose_sign_they_disagree_on": 0, "their_mean_span": "0.02 eV, or 1% of the shifts' mean size"}, "clean_face's_top_atoms'_binding_energies_in_r²SCAN_eV": ["Rh bonded to 9 Rh, 0.0 Å deep: 306.79", "Rh bonded to 12 Rh, 2.2 Å deep: 307.41"], "structure": {"about": "In Å, with z along the outward normal. The atoms with lines are numbered, and the rest of the species and the slab's nearest atoms follow.", "cell_ang": [[10.714, 0.0, 0.0], [-5.357, 9.279, 0.0], [0.0, 0.0, 21.0]], "atoms": ["Hf1 0.00 0.00 0.00", "Cl2 -2.29 -1.00 0.19", "Cl3 0.89 -1.55 1.51", "Rh4 -0.88 1.67 -2.22", "Rh5 0.52 -0.75 -2.30", "Rh6 1.85 1.62 -2.21", "Cl -1.23 2.18 0.13", "Cl 2.04 1.46 0.19", "Rh -2.21 -0.72 -2.20", "Rh 1.82 -3.03 -2.30", "Rh 1.82 0.08 -4.46", "Rh 3.17 -0.72 -2.31", "Rh 0.48 -2.26 -4.49", "Rh -0.86 0.08 -4.41", "Rh -2.21 3.96 -2.31", "Rh 4.51 1.62 -2.31", "Rh -0.84 -3.04 -2.31", "Rh 0.49 2.37 -4.42", "Rh 0.49 3.97 -2.31", "Rh 3.17 3.95 -2.32", "Rh -3.57 1.63 -2.31", "Rh -2.19 2.38 -4.47", "Rh 3.15 2.38 -4.44", "Rh 1.81 6.25 -2.32"]}, "run_times": ["the ground state of a slab in VASP, in PBEsol and then RPBE and then r²SCAN (69 atoms): 5,218 s on 16 vCPUs (AMD EPYC).", "a core hole of a slab in VASP, in PBEsol and then RPBE and then r²SCAN, 6 runs (69 atoms): 1,838 to 4,172 s each on 16 vCPUs (AMD EPYC, Intel Xeon)."]}